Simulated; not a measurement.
{"formula": "Sm2Co15Ga2", "space_group": "R-3m", "property": "electric field gradients and quadrupole couplings", "method": {"name": "r²SCAN", "program": "our DFT code", "known_error": "In our tests on 74 crystals, none a known magnet or with a U, 83 quadrupole couplings lay typically 10% from the measured ones, but small ones can be far off, and in four salts with nearly degenerate d orbitals Fe's Mössbauer splittings were mostly 1.6 to 3 times too large."}, "notes": ["The gradients are for atoms at rest. Vzz is the tensor's principal value of largest size. A coupling is the size of eQVzz/h, for the isotope's tabulated quadrupole moment Q (Stone, IAEA, INDC(NDS)-0833, 2021). A site's number counts its element's sites in the structure's order.", "The gradients are those of the magnetic state, whose order, uneven filling of the orbitals or slight distortion can give a site a gradient or an asymmetry that the structure's symmetry forbids. Where it makes a site's atoms differ, the largest is given. An NQR line leaves out the hyperfine field of that order, which would split it.", "In our tests on five metals of lanthanides with 4f in the core, each relaxed in both codes, our DFT code's and VASP's gradients at atoms other than the lanthanide and Pt differed by up to a quarter, and small ones and their asymmetries by more.", "Any hyperfine field from the 4f moments of Sm is left out.", "The remaining notes are on the crystal's structure and ground state.", "Sm is calculated as trivalent, with its 4f electrons held in the core, so their moment and levels are left out. Its PAW file is pslibrary's, regenerated with an added f projector that was set by agreement with VASP.", "r²SCAN puts the magnetic metals Cr, Fe and Co too low in energy beside many of their compounds, so one that has been made can seem unstable, most of all where that element is among its competing phases.", "r²SCAN can give a metal moments that are too large, or that the real one lacks, and can choose the wrong order."], "caution": "Some of these results are doubtful; see the notes after them.", "values": {"sites": {"Sm": {"Vzz_1e21_V_per_m2": null}, "Co1": {"Vzz_1e21_V_per_m2": 4.99, "asymmetry": 0.61, "isotope": "59Co", "quadrupole_coupling_size_MHz": 50.7, "highest_NQR_line_MHz": 10.4}, "Co2": {"Vzz_1e21_V_per_m2": -3.79, "asymmetry": 0.06, "isotope": "59Co", "quadrupole_coupling_size_MHz": 38.5, "highest_NQR_line_MHz": 8.25}, "Co3": {"Vzz_1e21_V_per_m2": 4.12, "asymmetry": 0.28, "isotope": "59Co", "quadrupole_coupling_size_MHz": 41.9, "highest_NQR_line_MHz": 8.91}, "Ga": {"Vzz_1e21_V_per_m2": 1.78, "asymmetry": 0.0, "Vzz_axis": "along c (towards a neighbouring Ga)", "isotope": "69Ga", "quadrupole_coupling_size_MHz": 7.35, "highest_NQR_line_MHz": 3.68}}}, "structure": {"cell": {"a": 8.376, "c": 12.246}, "sites": [["Sm", "6c", 0, 0, 0.3516], ["Co", "9d", 0.5, 0, 0.5], ["Co", "18f", 0.2847, 0, 0], ["Co", "18h", 0.1655, 0.8345, 0.4834], ["Ga", "6c", 0, 0, 0.1051]], "relaxed_in": "r²SCAN", "starting_structure": "a calculated one from the Materials Project"}, "ground_state": {"method": "r²SCAN", "program": "our DFT code", "energy_above_hull_meV_per_atom": 83, "magnetic_order_without_4f_moments": "ferromagnetic"}, "notes_on_the_results": {"notes": ["In 10²¹ V/m², Vzz comes out as +5.93 (asymmetry 0.00) at Sm. That isn't given as a value, since the 4f electrons are frozen as a round shell, which leaves out their own gradient.", "By Löwdin's projections, Ga's p orbital along the axis of Vzz holds 0.87 electrons, and the two across it 0.94 each on average. These counts move charge from anions to cations, so they compare only between sites with like neighbours, and to about 0.03 electron. In our tests an imbalance of under 0.2 electron followed the gradient poorly.", "At Co1, Co2 and Co3, a coarser mesh of k-points may change the gradient by up to a quarter, or by 0.04 × 10²¹ V/m² where it is small."]}, "run_times": {"this_property": ["Our DFT code, r²SCAN single point with electric field gradients, 2 runs (19 atoms, spin-polarised): 63 s (400 k-points) and 2.3 min (864 k-points) on 16 vCPUs (AMD EPYC).", "Our DFT code, r²SCAN single point (19 atoms, 400 k-points, spin-polarised): 83 s on 16 vCPUs (AMD EPYC).", "Together these used 76 vCPU-minutes."]}}